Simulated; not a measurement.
{"formula": "LiSr2GeH", "space_group": "P2_1/m", "property": "spin–orbit splittings at the band edges", "method": {"name": "r²SCAN with spin–orbit coupling", "program": "dft", "known_error": "In our tests on 11 semiconductors with no atom heavier than tellurium, r²SCAN's split-off energies were typically 5% under the measured ones (in Carrier and Wei, arXiv:cond-mat/0403409), while its gaps are usually too narrow, and its spin splittings have had only one test against measurement (Sakano et al., arXiv:1205.3005)."}, "notes": ["The bands, and so the gap, were made self-consistent with spin–orbit coupling, with no atom moved.", "The crystal has an inversion, which with time reversal keeps every level twofold, so no band's spins are split.", "Coordinates of k are in the reciprocal axes of the conventional cell."], "structure": {"cell": {"a": 6.678, "b": 4.596, "c": 8.196, "beta": 107.83}, "sites": [["Li", "2e", 0.0715, 0.25, 0.2246], ["Sr", "2e", 0.6843, 0.25, 0.912], ["Sr", "2e", 0.7469, 0.25, 0.4439], ["Ge", "2e", 0.1464, 0.25, 0.7993], ["H", "2e", 0.355, 0.25, 0.3462]], "relaxed_in": "r²SCAN", "starting_structure": "a calculated one from the Alexandria database"}, "values": {"r²SCAN_gap_without_the_coupling_eV": 0.86, "r²SCAN_gap_with_the_coupling_eV": 0.86, "valence_top_at": "near k = (0.15, 0, −0.44)", "conduction_bottom_at": "zone-boundary point k = (0, 0.5, 0)", "valence_spin_splitting_meV": 0, "valence_spin_splitting_coefficient_α_eV_Å": 0, "conduction_spin_splitting_meV": 0, "conduction_spin_splitting_coefficient_α_eV_Å": 0}, "ground_state": {"method": "r²SCAN", "program": "dft", "energy_above_hull_meV_per_atom": 38, "magnetic_order": "none"}, "notes_on_the_results": {"notes": ["Without the coupling, neither edge is a threefold level that lies clear of the other bands, so no split-off energy is given.", "The remaining notes are on the crystal's structure and ground state.", "At its size, the gap in r²SCAN is typically 20 to 40% too narrow, by our tests, and can be under half the real one."]}, "run_times": {"this_property": ["r²SCAN+SOC single point with band energies (10 atoms, 60 k-points, with a search for the band edges over many further k-points): 20 s on 16 vCPUs (Intel Xeon)."]}}